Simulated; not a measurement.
{"guest": "H", "face": "Mo(111)", "about": "H on the face and between the atoms under it. That bears on whether it gathers at the face of a growing film of Mo, or is buried in it. The face was cut from the crystal with a = 3.15 Å.", "coverage": "8 H atoms in the cell, or 15.5 on each nm². One goes under the face while the others stay on their sites.", "method": "Plane-wave PAW DFT in VASP 6.6.1, with its usual datasets at 450 eV. rev-vdW-DF2 made the structures, from the proposals of the learned potential PET-MAD. RPBE, BEEF-vdW and r²SCAN+rVV10 are single points on those, with all lengths scaled to each one's own lattice. The face is an ideal one, in a small cell with no other defect, and energies are electronic unless they say otherwise. The slab is Mo36, 9.7 Å thick with its lowest 9 atoms held, in a cell of 0.52 nm² by 23.5 Å. Its k-mesh is 3×3 for structures and 5×5 for energies, which are extrapolated from a Gaussian smearing of 0.2 eV, and have a dipole correction. The slab's runs have no spin, and each state was tested for a magnet from one start in rev-vdW-DF2. As the clean slab relaxed, an atom moved by 0.34 Å from the ideal cut. Against rev-vdW-DF2's, lengths are +0.9% in RPBE, +0.6% in BEEF-vdW, +0.0% in r²SCAN+rVV10. A depth is measured from the surface that a ball of radius 4 Å traces as it rolls over the film's nuclei. An atom is on the face where that is negative, shallow down to 2.15 Å, and deep from there to 4.3 Å.", "search": "PET-MAD relaxed 64 layers on the lone atom's sites, and DFT 3 of them. The layer is the lowest whose atoms all stay apart and on the face. The atom that goes under is PET-MAD's most weakly bound, among those whose removal moves no other by over 0.9 Å, if there are any. PET-MAD relaxed 480 starts of that atom, on the face and under it, and found 115 minima that leave the other atoms on their sites. DFT relaxed the lowest few of each zone, and also started in up to three shallow holes where PET-MAD has no minimum. A zone's state is the lowest that ended there. Any structure in which whole planes of the film had slid was set aside, even if lower, since these values are for the unfaulted film. PET-MAD then tried 96 bands between near minima, and 48 pushes of the atom. A top is the highest saddle that DFT converged on the lowest route that was found between two states, and was followed down on both sides. A route may begin at any site on the face whose depth is less than −0.8 Å, since moves along the face are taken to be easier. A lower state or route may exist, and a hop this near the face needn't have the bulk's barrier.", "known_errors": ["Our check against measurements, mostly quoted ones, had only lone atoms in pure metals, with no halogen and only two on a lattice site. It added the interstitials' zero-point energies. For the deepest H's energy against the enthalpy of solution in the bulk, in 14 cases (H), rev-vdW-DF2 was off by a mean 0.11 eV (24% of their mean size), and by 21% in the changes between them, which met our mark. The first figure is 42% in RPBE, 52% in BEEF-vdW and 23% in r²SCAN+rVV10. For the face's state against the deepest, beside the enthalpy of segregation, in 15 cases (C, S, Si and H), rev-vdW-DF2 was off by a mean 0.29 eV (23% of their mean size), and by 56% in the changes between them, which missed our mark. The first figure is 25% in RPBE, 25% in BEEF-vdW and 30% in r²SCAN+rVV10. Those on a lattice site were off by 0.70 eV (50%) and 0.75 eV (79%), against measurements that we had marked beforehand as weak.", "For the barriers against measured ones, most of which are of diffusion in the bulk and were set beside the inner hop's, in 15 cases (C, H, N and O), rev-vdW-DF2 was off by a mean 0.24 eV (18% of their mean size), and by 34% in the changes between them, which missed our mark. The first figure is 17% in RPBE, 19% in BEEF-vdW and 19% in r²SCAN+rVV10.", "In random samples, the differences between a case's states and tops moved by a mean 0.01 eV (1% of their mean size) and at most 0.10 eV, in 174 cases, with two more k-points each way in rev-vdW-DF2. Lone atoms' formation energies then moved by a mean 0.01 eV (1% of their mean size) and at most 0.14 eV, in 171 cases. The Bader charges' grid wasn't tested.", "Our DFT code, a second code with its own datasets, differed on the energies between states and tops by a mean 0.02 eV (1% of their mean size) and at most 0.14 eV, in 122 cases, and in r²SCAN+rVV10 by a mean 0.02 eV (1% of their mean size) and at most 0.15 eV, in 122 cases. It didn't repeat the formation energies.", "On lattice sites, a larger slab moved those differences in rev-vdW-DF2 by a mean 0.11 eV (13% of their mean size) and at most 0.53 eV, in 18 cases, and the formation energies by a mean 0.09 eV (5% of their mean size) and at most 0.59 eV, in 20 cases.", "Between the atoms, a larger slab moved those differences in rev-vdW-DF2 by a mean 0.08 eV (4% of their mean size) and at most 0.37 eV, in 9 cases, and the formation energies by a mean 0.05 eV (4% of their mean size) and at most 0.20 eV, in 9 cases.", "With three times the starts, on the same potential, 1 of 119 states and 1 of 15 tops were new or over 0.05 eV lower."], "states": {"on the face": {"mean_formation_energy_eV": {"from": "½ H2, in the gas", "rev-vdW-DF2": -0.49, "RPBE": -0.36, "BEEF-vdW": -0.35, "r²SCAN+rVV10": -0.57, "range": "0.22 eV, 50% of their mean size", "signs": "agree"}, "in_rev-vdW-DF2": {"depth_Å": -1.54, "height_over_the_clean_face's_outermost_atoms_Å": 1.02, "nearest_neighbours_Å": {"Mo": [1.86, 1.89], "H": [2.07, 2.29]}, "nearest_other_guest_Å": 2.07, "bader_charge_e": -0.36, "largest_move_of_a_film_atom_Å": 0.16, "strain_energy_of_the_film_without_its_guests_on_the_structures_mesh_eV": 0.5, "wavenumbers_cm-1": "406 1135 1335", "it_and_its_neighbours_Å": "H 0.00 0.00 1.02; Mo -0.49 -1.54 0.09; Mo 0.86 0.58 -0.57; H 1.80 1.03 1.02; H -2.10 -0.88 0.83; H -1.95 1.60 0.30; H 1.31 -2.32 0.33; H 1.38 3.52 0.27; H 3.16 -1.25 0.34; H -0.26 -4.25 0.82"}}, "shallow": {"energy_over_that_on_the_face_eV": {"rev-vdW-DF2": 0.73, "RPBE": 0.73, "BEEF-vdW": 0.75, "r²SCAN+rVV10": 0.78, "range": "0.05 eV, 7% of their mean size", "signs": "agree"}, "in_rev-vdW-DF2": {"depth_Å": 1.19, "height_over_the_clean_face's_outermost_atoms_Å": -1.72, "nearest_neighbours_Å": {"Mo": [1.89, 1.89, 1.91, 1.91]}, "nearest_other_guest_Å": 2.94, "bader_charge_e": -0.45, "largest_move_of_a_film_atom_Å": 0.53, "strain_energy_of_the_film_without_its_guests_on_the_structures_mesh_eV": 1.36, "wavenumbers_cm-1": "831 1078 1455", "it_and_its_neighbours_Å": "H 0.00 0.00 -1.72; Mo 1.44 1.22 -1.55; Mo 0.20 -1.14 -0.22; Mo -1.19 1.29 -2.47; Mo 0.15 -0.98 -3.35; H 0.95 2.02 0.27; H 1.29 -0.53 1.14; H -3.10 -1.76 0.33; H 0.01 -2.30 1.19; H -0.90 -0.34 1.06; H -2.87 1.14 1.01; H -1.46 3.16 0.30"}}, "deep": {"energy_over_that_on_the_face_eV": {"rev-vdW-DF2": 0.81, "RPBE": 0.8, "BEEF-vdW": 0.8, "r²SCAN+rVV10": 0.84, "range": "0.04 eV, 5% of their mean size", "signs": "agree"}, "in_rev-vdW-DF2": {"depth_Å": 4.1, "height_over_the_clean_face's_outermost_atoms_Å": -4.68, "nearest_neighbours_Å": {"Mo": [1.83, 1.84, 1.85, 1.85]}, "nearest_other_guest_Å": 5.47, "bader_charge_e": -0.49, "largest_move_of_a_film_atom_Å": 0.26, "strain_energy_of_the_film_without_its_guests_on_the_structures_mesh_eV": 0.71, "wavenumbers_cm-1": "1038 1459 1511", "it_and_its_neighbours_Å": "H 0.00 0.00 -4.68; Mo 0.01 1.15 -3.26; Mo 0.01 1.13 -6.13; Mo 1.35 -1.17 -4.22; Mo -1.33 -1.17 -5.21; H -2.75 -2.37 0.31; H 1.05 1.90 0.87; H -3.30 0.40 0.32; H 0.30 -0.25 0.78; H -1.21 1.57 0.85; H 0.78 -3.35 1.05; H 2.62 -1.49 0.73"}}}, "barriers": {"rates": "By transition-state theory for one atom, at kT/h over the highest in free energy of the top and the two states, with no tunnelling or count of equivalent paths. Only that atom vibrates, harmonically and as in rev-vdW-DF2, with modes under 50 cm⁻¹ raised to that. At a top it has the two modes across its own motion.", "°C": [200, 300, 400], "from the face to the shallow state": {"route": "PET-MAD's route has 2 saddles, of which DFT tried the highest 2. DFT tried the tops of 2 routes.", "inward": {"barrier_eV": {"rev-vdW-DF2": 0.89, "RPBE": 0.88, "BEEF-vdW": 0.87, "r²SCAN+rVV10": 0.93, "range": "0.06 eV, 7% of their mean size"}, "rev-vdW-DF2_zero_point_change_to_the_top_eV": 0.02, "rev-vdW-DF2_prefactor_at_300_°C_per_s": "7.2e+12", "log10_rate_constant_per_s": {"rev-vdW-DF2": [3.1, 4.9, 6.1], "RPBE": [3.2, 4.9, 6.1], "BEEF-vdW": [3.3, 5.0, 6.2], "r²SCAN+rVV10": [2.7, 4.5, 5.8], "range": [0.6, 0.5, 0.4]}}, "outward": {"barrier_eV": {"rev-vdW-DF2": 0.16, "RPBE": 0.15, "BEEF-vdW": 0.12, "r²SCAN+rVV10": 0.15, "range": "0.04 eV, 28% of their mean size"}, "rev-vdW-DF2_zero_point_change_to_the_top_eV": -0.01, "rev-vdW-DF2_prefactor_at_300_°C_per_s": "9.9e+12", "log10_rate_constant_per_s": {"rev-vdW-DF2": [11.4, 11.7, 11.9], "RPBE": [11.5, 11.8, 12.0], "BEEF-vdW": [11.8, 12.0, 12.2], "r²SCAN+rVV10": [11.5, 11.8, 12.0], "range": [0.4, 0.3, 0.3]}}, "top_in_rev-vdW-DF2": {"depth_Å": 0.43, "height_over_the_clean_face's_outermost_atoms_Å": -0.95, "nearest_neighbours_Å": {"Mo": [1.79, 1.81, 1.82, 1.91]}, "nearest_other_guest_Å": 2.37, "bader_charge_e": -0.47, "largest_move_of_a_film_atom_Å": 0.27, "strain_energy_of_the_film_without_its_guests_on_the_structures_mesh_eV": 0.89, "wavenumbers_cm-1": "1421 1755", "it_and_its_neighbours_Å": "H 0.00 0.00 -0.95; Mo -1.23 0.61 0.18; Mo 1.59 0.56 -1.60; Mo 0.25 -1.73 -0.47; Mo -1.08 0.56 -2.43; H 1.26 1.67 0.46; H 1.25 -1.01 0.93; H -3.08 -2.36 0.27; H 0.67 -3.23 0.51; H -1.01 -1.23 0.81; H -2.90 0.77 1.07; H -1.00 2.43 0.78"}, "minima_on_its_two_sides_in_rev-vdW-DF2": {"outer": {"is": "on the face", "depth_Å": -0.81, "eV_against_the_top_on_the_structures_mesh": -0.55}, "inner": {"is": "shallow", "depth_Å": 0.92, "eV_against_the_top_on_the_structures_mesh": -0.12}}}, "from the shallow state to the deep state": {"route": "PET-MAD's route has 9 saddles, of which DFT tried the highest 4.", "inward": {"barrier_eV": {"rev-vdW-DF2": 0.32, "RPBE": 0.31, "BEEF-vdW": 0.3, "r²SCAN+rVV10": 0.33, "range": "0.03 eV, 10% of their mean size"}, "rev-vdW-DF2_zero_point_change_to_the_top_eV": -0.01, "rev-vdW-DF2_prefactor_at_300_°C_per_s": "1.0e+13", "log10_rate_constant_per_s": {"rev-vdW-DF2": [9.6, 10.3, 10.7], "RPBE": [9.7, 10.4, 10.8], "BEEF-vdW": [9.8, 10.4, 10.8], "r²SCAN+rVV10": [9.5, 10.2, 10.6], "range": [0.3, 0.2, 0.2]}}, "outward": {"barrier_eV": {"rev-vdW-DF2": 0.24, "RPBE": 0.24, "BEEF-vdW": 0.25, "r²SCAN+rVV10": 0.27, "range": "0.03 eV, 12% of their mean size"}, "rev-vdW-DF2_zero_point_change_to_the_top_eV": -0.05, "rev-vdW-DF2_prefactor_at_300_°C_per_s": "1.1e+13", "log10_rate_constant_per_s": {"rev-vdW-DF2": [10.9, 11.4, 11.7], "RPBE": [10.9, 11.3, 11.6], "BEEF-vdW": [10.8, 11.2, 11.6], "r²SCAN+rVV10": [10.6, 11.1, 11.4], "range": [0.3, 0.3, 0.3]}}, "top_in_rev-vdW-DF2": {"depth_Å": 1.73, "height_over_the_clean_face's_outermost_atoms_Å": -2.39, "nearest_neighbours_Å": {"Mo": [1.76, 1.78, 1.84]}, "nearest_other_guest_Å": 3.15, "bader_charge_e": -0.47, "largest_move_of_a_film_atom_Å": 0.21, "strain_energy_of_the_film_without_its_guests_on_the_structures_mesh_eV": 0.72, "wavenumbers_cm-1": "1251 2025", "it_and_its_neighbours_Å": "H 0.00 0.00 -2.39; Mo 1.14 -0.96 -1.44; Mo -0.28 1.42 -3.42; Mo -1.59 -0.93 -2.37; H -3.16 -1.66 0.88; H 0.79 2.50 0.38; H -3.59 0.66 0.36; H 0.03 0.03 0.76; H -1.37 1.77 0.89; H -0.72 -2.52 1.06; H 2.04 -1.22 0.37"}, "minima_on_its_two_sides_in_rev-vdW-DF2": {"outer": {"is": "with a further guest on another site", "depth_Å": 1.27, "eV_against_the_top_on_the_structures_mesh": -0.24}, "inner": {"is": "with a further guest on another site", "depth_Å": 2.19, "eV_against_the_top_on_the_structures_mesh": -0.22}}}}, "doubts": ["Some of these results are doubtful; see the notes after them."], "notes_on_the_results": {"doubts": ["The top before the shallow state may be too high, as another route couldn't be settled in DFT. Its proposed saddle didn't converge.", "The top before the shallow state is mainly a motion of other atoms than the one that goes in, so its prefactors are rough."]}, "run_times": ["rev-vdW-DF2 single points on a crystal at several volumes in VASP (1 atoms): 353 s on 16 vCPUs (AMD EPYC).", "RPBE single points on a crystal at several volumes in VASP (1 atoms): 25 s on 16 vCPUs (AMD EPYC).", "BEEF-vdW single points on a crystal at several volumes in VASP (1 atoms): 420 s on 16 vCPUs (AMD EPYC).", "r²SCAN+rVV10 single points on a crystal at several volumes in VASP (1 atoms): 94 s on 16 vCPUs (AMD EPYC).", "a search with the learned potential PET-MAD, 9 runs (36 to 44 atoms): 20 to 1,679 s each on 16 vCPUs (AMD EPYC).", "rev-vdW-DF2 relaxation of a slab in VASP, with the learned potential PET-MAD choosing the steps, 25 runs (36 to 44 atoms): 427 to 1,607 s each on 16 vCPUs (AMD EPYC, Intel Xeon).", "rev-vdW-DF2 single point on a slab in VASP, with Bader's charges by critic2, 15 runs (36 to 44 atoms): 460 to 1,428 s each on 16 vCPUs (AMD EPYC, Intel Xeon).", "RPBE, BEEF-vdW and r²SCAN+rVV10 single points on a slab in VASP, 6 runs (36 to 44 atoms): 1,402 to 4,935 s each on 16 vCPUs (AMD EPYC).", "rev-vdW-DF2 test for spin in VASP (36 atoms): 1,509 s on 16 vCPUs (AMD EPYC).", "rev-vdW-DF2 test for spin, force constants of a guest, and single point without it in VASP, 5 runs (44 atoms): 1,374 to 5,585 s each on 16 vCPUs (AMD EPYC, Intel Xeon).", "rev-vdW-DF2 search for a saddle in VASP, with the learned potential PET-MAD choosing the steps, 7 runs (44 atoms): 1,158 to 2,848 s each on 16 vCPUs (AMD EPYC, Intel Xeon).", "rev-vdW-DF2 relaxations from a saddle's two sides in VASP, with the learned potential PET-MAD choosing the steps, 2 runs (44 atoms): 1,709 to 4,872 s each on 16 vCPUs (AMD EPYC, Intel Xeon).", "rev-vdW-DF2 band between two minima in VASP, with the learned potential PET-MAD choosing the steps, 2 runs (44 atoms): 3,141 to 3,765 s each on 32 vCPUs (AMD EPYC).", "rev-vdW-DF2 relaxation of a molecule, and its single points in four functionals, in VASP (2 atoms): 132 s on 16 vCPUs (AMD EPYC)."]}